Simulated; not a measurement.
{"formula": "Zr2Co3Ru", "space_group": "P6_3/mmc", "property": "relaxed structure and formation energy", "method": {"name": "r²SCAN", "program": "dft", "known_error": "On magnetic metals in our tests, it missed measured formation enthalpies by 0.08 eV per atom and volumes by 2% on average. Its competing phases and elements may have used any of our builds. Put on one zero, their energies agreed within 0.13 meV per atom in nine of ten, but about one magnetic run in fifty ended in another state."}, "notes": ["A learned potential took the relaxation's first steps, and DFT finished it. No distortion of lower symmetry was looked for, except any that an order of spins or orbitals brings, so the crystal may be unstable against one.", "The hull is built from a list of measured and predicted phases of these elements, in the same method. Most of those were relaxed by a learned potential and then loosely by DFT, which in a few left the potential's cell as it was.", "In our tests the cohesive energies of 22 transition metals missed by 0.4 eV per atom on average, and a compound carries its elements' errors in proportion.", "The states at the Fermi level are averaged over about 0.1 eV.", "The formation energy is relative to ω-Zr (lower in r²SCAN than its usual form), ferromagnetic fcc Co (lower in r²SCAN than its usual form) and hcp Ru.", "r²SCAN puts the magnetic metals Cr, Fe and Co too low in energy beside many of their compounds, so one that has been made can seem unstable, most of all where that element is among its competing phases. In our tests, the formation energies of CoSb, Co₂P, Zr₂Co, HfCo₂, FeGe, FeSi and Cr₃Si lay about 0.1 to 0.2 eV per atom above measured ones, but those of Pt's alloys with Cr or Fe (CrPt₃, FePt, FePt₃ and Fe₃Pt) lay about as far below.", "r²SCAN can give a metal moments that are too large, or that the real one lacks, and can choose the wrong order."], "caution": "Some of these results are doubtful; see the notes after them.", "structure": {"cell": {"a": 4.847, "c": 8.613}, "sites": [["Zr", "4f", "1/3", "2/3", 0.0718], ["Co", "6h", 0.8297, 0.6594, 0.25], ["Ru", "2a", 0, 0, 0]], "relaxed_in": "r²SCAN", "before_relaxation": {"source": "a calculated one from the Alexandria database", "space_group": "P6_3/mmc", "cell": {"a": 4.935, "c": 8.236}, "sites": [["Zr", "4f", "1/3", "2/3", 0.0679], ["Co", "6h", 0.8286, 0.6572, 0.25], ["Ru", "2a", 0, 0, 0]]}}, "values": {"formation_energy_eV_per_atom": -0.27, "energy_above_hull_meV_per_atom": 112, "cohesive_energy_eV_per_atom": 5.58, "band_gap_eV": 0.0, "states_at_fermi_level_per_eV_per_atom": 0.81, "unenhanced_sommerfeld_coefficient_mJ_per_K2_per_mol_of_atoms": 1.91, "density_g_per_cm3": 8.72, "volume_Å3_per_atom": 14.61, "magnetic_order": "antiferromagnetic", "kind_of_order_is_decided_in_this_method": false, "net_moment_μB_per_formula_unit": 0.0, "dimensions_of_bonding": 3, "is_polar": false, "nearest_neighbours_Å": {"Co–Co": 2.37, "Co–Ru": 2.58, "Zr–Ru": 2.87}, "neighbours": {"Zr": "3 Ru at 2.87 Å, 9 Co (6 at 2.87 and 3 at 3.09 Å) and 4 Zr (3 at 3.06 and 1 at 3.07 Å)", "Co": "4 Co (2 at 2.37 and 2 at 2.48 Å), 2 Ru at 2.58 Å and 6 Zr (4 at 2.87 and 2 at 3.09 Å) [icosahedron]", "Ru": "6 Co at 2.58 Å and 6 Zr at 2.87 Å [icosahedron]"}, "lowest_mixture_of_other_formulas": [{"formula": "Zr6Co23", "space_group": "Fm-3m", "share_of_atoms": 0.569, "formation_energy_eV_per_atom": -0.195, "structure_is_from": "the Materials Project"}, {"formula": "ZrRu", "space_group": "Pm-3m", "share_of_atoms": 0.333, "formation_energy_eV_per_atom": -0.72, "structure_is_from": "the Materials Project"}, {"formula": "ZrCo", "space_group": "Pm-3m", "share_of_atoms": 0.098, "formation_energy_eV_per_atom": -0.318, "structure_is_from": "the Materials Project"}], "energy_above_that_mixture_meV_per_atom": 112}, "notes_on_the_results": {"notes": ["Another structure of this formula, one built by analogy with a form of Zr₂FeCo₃, in space group R-3m, lies 13 meV per atom below the crystal. That structure has a formation energy of −0.283 eV per atom and 14.7 Å³ per atom, and is listed with 6 atoms in its primitive cell. On its own mesh of k-points, that structure's gap is zero in r²SCAN.", "The magnetic order is undecided, since the lowest states are too close to rank with confidence.", "In its magnetic order, a distortion shifts atoms by up to 0.02 Å, which is averaged out in the structure that is given."]}, "run_times": {"relaxation_and_ground_state": ["The learned potential PET-OMat, first guess at the structure, which DFT may not use (12 atoms): 10 s on 4 vCPUs (AMD EPYC).", "r²SCAN single point, 5 runs (12 atoms): from 11 s (320 k-points, light settings) to 29 s (320 k-points, spin-polarised, light settings) on 4 vCPUs (AMD EPYC), summing to 94 s.", "r²SCAN single point, 16 runs (spin-polarised): from 11 s (12 atoms, 600 k-points) to 70 s (24 atoms, 160 k-points, light settings) on 16 vCPUs, summing to 9.4 min.", "r²SCAN relaxation, 3 runs (spin-polarised): from 20 s (12 atoms, 320 k-points, 8 steps) to 57 s (24 atoms, 192 k-points, 5 steps) on 16 vCPUs, summing to 2.0 min.", "r²SCAN single point with band energies (24 atoms, 300 k-points, bands at 95 k-points, spin-polarised): 76 s on 16 vCPUs (AMD EPYC).", "Together these used 3.5 vCPU-hours."]}}